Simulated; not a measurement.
{"formula": "Al2O3", "space_group": "Pna2_1", "property": "point defect", "of": {"defect": "Co on Al's site", "site": ["Al", "4a", 0.1837, 0.66, 0.0098]}, "method": {"name": "HSE06 supercell at one k-point, with the atoms held where r²SCAN left them after a search in PBEsol, and corrected for its size", "program": "VASP 6.6.1, with our DFT code for the band gap and the permittivities, and pydefect 0.10.1 for the correction", "known_error": "Twelve levels of V to Ni in five semiconductors, none an oxide or halide, lay 0.2 eV too near the valence band on average and up to 0.75."}, "notes": ["Where Co has a partly filled d or f shell, its levels are less sure, since its structures and spins are r²SCAN's, and a hybrid too can misplace such a shell.", "An electron that might trap itself beside it wasn't sought. Only the nearest neighbours are listed, so longer bonds may be left out.", "The remaining notes are on the crystal's structure and ground state.", "A real form can lie above another if it is made at high pressure or temperature. DFT can also misrank two forms, as r²SCAN puts rutile above anatase, and hcp Co above bcc.", "The gap in r²SCAN is typically 20 to 30% too narrow, by our tests."], "caution": "Some of these results are doubtful; see the notes after them.", "values": {"host_band_gap_eV": 7.0, "stable_charges": [1, 0, -1, -2], "transition_levels": [{"charges": "+1/0", "above_valence_band_eV": 0.74, "below_conduction_band_eV": 6.25}, {"charges": "0/-1", "above_valence_band_eV": 2.77, "below_conduction_band_eV": 4.22}, {"charges": "-1/-2", "above_valence_band_eV": 6.21, "below_conduction_band_eV": 0.79}]}, "structure": {"cell": {"a": 4.837, "b": 8.312, "c": 8.937}, "sites": [["Al", "4a", 0.1732, 0.0305, 0], ["Al", "4a", 0.1837, 0.66, 0.0098], ["Al", "4a", 0.1861, 0.346, 0.7881], ["Al", "4a", 0.177, 0.3476, 0.2007], ["O", "4a", 0.0204, 0.8243, 0.1288], ["O", "4a", 0.0216, 0.4881, 0.6353], ["O", "4a", 0.0186, 0.1685, 0.1411], ["O", "4a", 0.1567, 0.6686, 0.3742], ["O", "4a", 0.157, 0.999, 0.4054], ["O", "4a", 0.1567, 0.3388, 0.3997]], "relaxed_in": "r²SCAN", "starting_structure": "a measured one from the Crystallography Open Database"}, "ground_state": {"method": "r²SCAN", "program": "our DFT code", "energy_above_hull_meV_per_atom": 25, "magnetic_order": "none"}, "notes_on_the_results": {"notes": ["Charges from +4 to −2 were calculated, in a supercell of 80 atoms whose images lie 9.6 Å apart. There, at one mean-value k-point, away from Γ, VASP relaxed 34 defect structures with PBEsol, and then, with r²SCAN, the best at each charge that the defect held. A relaxation stops, often at its first step in the second functional, once it is predicted to gain under 4 meV more in the first or 8 meV in the second, and that gain is counted. One that runs out of steps may have up to 50 meV left. The size correction (after Kumagai and Oba) uses a static permittivity of 11.0 to 11.5 by axis. Of three sites it is on the one that is lowest at a charge of 0, by 0.45 and 2.08 eV in PBEsol. Its other charges were started only there, and on another site its levels may differ. Of the four sites that Al has, only three were calculated.", "VASP then ran HSE06 on four of the defect's structures and on the perfect cell, with the atoms held. Those are the states that were stable in r²SCAN or might become so, and the hybrid hasn't tested any other charge. The valence-band top is the perfect cell's highest level, moved by r²SCAN's step from its k-point to the true top, and the gap of 7.0 eV is HSE06's by our DFT code.", "As the Fermi level rises through the gap, the defect's charge goes from +1 to 0, then −1, then −2. (+1/0) lies 0.74 eV above the valence-band top and 6.25 eV below the conduction-band bottom. (0/−1) lies 2.77 eV above the valence-band top and 4.22 eV below the conduction-band bottom. (−1/−2) lies 6.21 eV above the valence-band top and 0.79 eV below the conduction-band bottom.", "Counting from the valence-band top, the study from r²SCAN's energies, in the same gap, has (+1/0) at 1.43 eV; (0/−1) at 3.47 eV; (−1/−2) at 6.06 eV.", "At a charge of 0, it has 6 O at 1.88 to 1.97 Å, where Al had 6 O at 1.80 to 1.95 Å. At a charge of −1, with three unpaired electrons and 91% of the atoms' spin on one Co, it has 6 O at 1.91 to 2.12 Å, where Al had 6 O at 1.80 to 1.95 Å. At a charge of +1, with one unpaired electron and 88% of the atoms' spin on one Co and one O, it has 6 O at 1.80 to 1.94 Å, where Al had 6 O at 1.80 to 1.95 Å. At a charge of −2, with two unpaired electrons and 94% of the atoms' spin on one Co, it has 6 O at 2.00 to 2.19 Å, where Al had 6 O at 1.80 to 1.95 Å.", "At a charge of +1, HSE06 leaves a force of 0.7 eV/Å, net of any in the perfect cell, on an atom, so that state might gain up to some tenths of an eV by relaxing.", "In the study in r²SCAN, the last hole at a charge of +1 is bound hardly more deeply, if at all, than one that traps itself in the perfect crystal, which gains 1.28 eV with its self-interaction avoided. So it may belong or pass to the host, and that charge may not be stable. HSE06 often makes so wide a gap too narrow, by a few tenths of an eV or, in the widest, by over 2 eV, so levels may lie further from one edge or both than is given, and one just inside the true gap may be missed.", "The remaining notes are on the crystal's structure and ground state.", "The crystal lies 25 meV per atom above another structure of this formula, a measured one (COD 2300448) in space group R-3c."]}, "run_times": {"this_property": ["Our DFT code, r²SCAN single point (40 atoms, 24 k-points): 17 s on 4 vCPUs (AMD EPYC).", "Our DFT code, HSE06 single point (40 atoms, 16 k-points): 67 s on 16 vCPUs (AMD EPYC).", "Our DFT code, r²SCAN single point with band energies (40 atoms, 54 k-points, bands at 4 k-points): 10 s on 16 vCPUs (AMD EPYC).", "Our DFT code, r²SCAN DFPT Γ-point phonons, permittivity and Born charges with their ground state (40 atoms, 24 k-points, further k-points of its own for the field's response): 94 s on 16 vCPUs (AMD EPYC).", "pydefect, finite-size charge corrections, 41 runs: 1 to 4 s each on 4 vCPUs, summing to 1.7 min.", "Its runs, timed or not, include those on the perfect crystal, and the semilocal search for the defect's structures."]}}